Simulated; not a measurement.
{"formula": "HgInNpI6", "space_group": "P312", "property": "magnetic ground state among collinear orders", "method": {"name": "r²SCAN+U (U = 1 eV on Np)", "program": "dft", "known_error": "Our tests don't give its error for the magnetic order of a compound of Np or Pu, and it can choose the wrong order, or give one to a crystal that really has none."}, "notes": ["The moments are spins alone, and a site's is that within a sphere whose radius is about 0.4 of its atom's shortest bond.", "The values with spin–orbit coupling rest on a further run, with no atom moved and the spins started along c. All the others leave it out. A small change in an actinide's spin doesn't show that the coupling matters little.", "The moments on neptunium are the spins alone, without the orbital moment, which opposes the spin and is usually as large or larger. The real moments on neptunium, and their order, may be quite different, or they may vanish.", "With spin–orbit coupling a gap in r²SCAN+U is usually too narrow, so it needn't be nearer the real one than the gap without."], "caution": "Some of these results are doubtful; see the notes after them.", "structure": {"cell": {"a": 7.679, "c": 9.245}, "sites": [["Hg", "1a", 0, 0, 0], ["In", "1d", "1/3", "2/3", 0.5], ["Np", "1f", "2/3", "1/3", 0.5], ["I", "6l", 0.0191, 0.3604, 0.3112]], "relaxed_in": "r²SCAN+U (U = 1 eV on Np)", "starting_structure": "a calculated one from the Alexandria database"}, "values": {"magnetic_order": "ferromagnetic", "kind_of_order_is_decided_in_this_method": false, "net_moment_μB_per_formula_unit": 4.0, "magnetisation_T": 0.099, "site_moments_μB": {"Np": 3.86}, "with_spin_orbit": {"sizes_of_spin_moments_μB": {"Np": 3.73}, "net_spin_moment_μB_per_formula_unit": 3.89}, "without_it_on_the_same_k_points": {"sizes_of_spin_moments_μB": {"Np": 3.86}, "net_spin_moment_μB_per_formula_unit": 4.0}, "list_of_orders": [{"order": "spins opposed in none of the Np–Np pairs at 7.65 Å and all at 9.24 Å", "energy_meV_per_magnetic_atom": 0.0}, {"order": "spins opposed in half of the Np–Np pairs at 7.65 Å and all at 9.24 Å", "energy_meV_per_magnetic_atom": 0.0}, {"order": "spins opposed in half of the Np–Np pairs at 7.65 Å and none at 9.24 Å", "energy_meV_per_magnetic_atom": 0.0}, {"order": "parallel spins", "energy_meV_per_magnetic_atom": 0}, {"order": "spins opposed in all of the Np–Np pairs at 7.65 Å and none at 9.24 Å", "energy_meV_per_magnetic_atom": 0.2}]}, "ground_state": {"method": "r²SCAN+U", "program": "dft", "energy_above_hull_meV_per_atom": 62}, "notes_on_the_results": {"notes": ["By their coarse meshes of k-points, the list's energies can be several meV off.", "The magnetic order is undecided, since the lowest states are too close to rank with confidence. One of them has opposed spins and no net moment, and the values are for another. The spins lie 7.6 Å or more apart and hardly couple, so they would be paramagnetic at all but the lowest temperatures.", "This is the lowest state found from six collinear starts. The list's distances and energies, per Np, are from rougher runs with fewer k-points, on the structure relaxed from parallel spins. With the full k-points, and relaxed only where that promised a gain, the best other state lies within 0.1 meV per Np of it. The gap depends on the order: in r²SCAN+U and on the same k-points, another state, with opposed spins and no net moment, has a gap that is 0.07 eV wider. The list leaves out further states, from +0.3 up.", "An order of the f orbitals strains the crystal by up to 0.9% and shifts atoms by up to 0.04 Å, which is averaged out in the structure that is given.", "The electrons with a U may settle in several states, and this is the lowest that a search found in this cell. The orbitals with a U have less symmetry than the starting structure, and the atoms were free to follow. A run that starts from free atoms' orbitals, with high parallel spins, ends instead in a metal. That lies 76 meV per atom above the lowest state that a search of the orbitals finds, with both on a starting guess that a learned potential had relaxed and DFT hadn't."]}}